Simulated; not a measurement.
{"formula": "K3Np2O5F2", "space_group": "Cmcm", "property": "magnetic ground state among collinear orders", "method": {"name": "r²SCAN+U (U = 1 eV on Np)", "program": "dft", "known_error": "Our tests don't give its error for the magnetic order of a compound of Np or Pu, and it can choose the wrong order, or give one to a crystal that really has none."}, "notes": ["The moments are spins alone, and a site's is that within a sphere whose radius is about 0.4 of its atom's shortest bond.", "A label such as Np2 counts that element's sites, in the structure's order.", "The values with spin–orbit coupling rest on a further run, with no atom moved and the spins started along c. All the others leave it out. A small change in an actinide's spin doesn't show that the coupling matters little.", "The moments on neptunium are the spins alone, without the orbital moment, which opposes the spin and is usually as large or larger. The real moments on neptunium, and their order, may be quite different, or they may vanish.", "With spin–orbit coupling a gap in r²SCAN+U is usually too narrow, so it needn't be nearer the real one than the gap without.", "With a U, an order of the f orbitals can distort a crystal far more than it really does."], "caution": "Some of these results are doubtful; see the notes after them.", "structure": {"cell": {"a": 6.073, "b": 22.672, "c": 6.106}, "sites": [["K", "4c", 0, 0.0626, 0.25], ["K", "4c", 0, 0.2504, 0.25], ["K", "4c", 0, 0.4369, 0.25], ["Np", "4c", 0, 0.6539, 0.25], ["Np", "4c", 0, 0.845, 0.25], ["O", "4c", 0, 0.7503, 0.25], ["O", "16h", 0.2411, 0.3506, 0.507], ["F", "4c", 0, 0.5505, 0.25], ["F", "4c", 0, 0.9478, 0.25]], "relaxed_in": "r²SCAN+U (U = 1 eV on Np)", "starting_structure": "a calculated one from the Alexandria database"}, "values": {"magnetic_order": "ferrimagnetic", "kind_of_order_is_decided_in_this_method": true, "net_moment_μB_per_formula_unit": 1.0, "magnetisation_T": 0.055, "site_moments_μB": {"Np2": 2.54, "Np1": -1.8, "O2": 0.04}, "with_spin_orbit": {"sizes_of_spin_moments_μB": {"Np": {"from": 1.68, "to": 2.4}}, "net_spin_moment_μB_per_formula_unit": 0.95}, "without_it_on_the_same_k_points": {"sizes_of_spin_moments_μB": {"Np": {"from": 1.8, "to": 2.54}}, "net_spin_moment_μB_per_formula_unit": 1.0}, "list_of_orders_from_another_structure_or_filling": [{"order": "spins opposed in all of the Np–Np pairs at 4.30 Å, all at 4.33 Å and none at 7.63 Å", "energy_meV_per_magnetic_atom": -29}, {"order": "the ground state's order (spins opposed in all of the Np–Np pairs at 4.30 Å, all at 4.33 Å and all at 7.63 Å)", "energy_meV_per_magnetic_atom": -29}, {"order": "spins opposed in all of the Np–Np pairs at 4.30 Å, none at 4.33 Å and all at 7.63 Å", "energy_meV_per_magnetic_atom": -15.6}, {"order": "spins opposed in all of the Np–Np pairs at 4.30 Å, none at 4.33 Å and none at 7.63 Å", "energy_meV_per_magnetic_atom": -15.6}, {"order": "parallel spins", "energy_meV_per_magnetic_atom": 0}]}, "ground_state": {"method": "r²SCAN+U", "program": "dft", "energy_above_hull_meV_per_atom": 70}, "notes_on_the_results": {"notes": ["By their coarse meshes of k-points, the list's energies can be several meV off.", "The crystal's relaxation began in space group I4/mmm with 12 atoms in the primitive cell, and didn't keep that symmetry.", "Spins are opposed in all of the Np1–Np2 pairs at 4.31 Å and in all at 4.33 Å. The pairs that O bridges at over 140° are Np–O–Np at 4.31 Å (174°) and 4.33 Å (180°), all opposed.", "This is the lowest state found from 11 collinear starts. The list's distances and energies, per Np, are from rougher runs with fewer k-points, on the structure to which parallel spins first relaxed. With the two compared states relaxed and with the full k-points, this state lies 3.2 meV per Np below parallel spins. The order that is lowest in the list has no final run to set against this one, so the pattern of the opposed spins is in doubt. The list leaves out further states, from −0.1 up. In the list, the state at 0 is a metal.", "Parallel spins gain 157 meV per Np by a distortion that changes the crystal's symmetry, to which an opposed order led, and the comparison allows for that. Much of that gain may come from another filling of the f orbitals, and not from the atoms' moves.", "The list is from before parallel spins gained 157 meV per Np, so its differences hold much of that gain, and aren't couplings of the spins.", "The electrons with a U may settle in several states, and this is the lowest that a search found in this cell. The orbitals with a U have less symmetry than the starting structure, and the atoms were free to follow. A run that starts from free atoms' orbitals, with high parallel spins, ends instead in a metal. That lies 54 meV per atom above the lowest state that a search of the orbitals finds, with both on a starting guess that a learned potential had relaxed and DFT hadn't."]}}